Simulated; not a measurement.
{"formula": "MgPdCm2O6", "space_group": "P2_1/c", "property": "refractive index and optical absorption", "method": {"name": "r²SCAN by independent particles, moved to HSE06's gap, without excitons, local fields, phonons or spin–orbit coupling", "program": "dft", "known_error": "We have no test on magnets, and in our tests on 54 other crystals with direct gaps over 1.2 eV, it missed the refractive index measured below the gap by 3% on average."}, "notes": ["In a magnet one shift for all transitions is crude, and those within an ion's own shell, which colour many such crystals, are missing. If p, d or f levels of Cm form a band edge, spin–orbit coupling mixes them, which can brighten a weak or forbidden transition, though not one that parity forbids. r²SCAN misplaces the f levels of Cm, so the transitions from or to them are unreliable.", "Spin–orbit coupling, which is left out, narrows the band gap by an estimated 0.47 eV, and may move the onsets by as much. A solar cell's efficiency could be far from this one.", "The onsets share the error of HSE06's gap. We have no test on such magnets, and in our tests on four magnetic dioxides of actinides HSE06 missed the measured gap by 0.3 eV on average.", "Coordinates of k are in the reciprocal axes of the conventional cell.", "The remaining notes are on the crystal's structure and ground state.", "Nearly all the compounds of Cm from which the hull is built are copies of like elements' compounds, so a missing competing phase is likelier than usual.", "The gap in r²SCAN is typically 20 to 30% too narrow, by our tests.", "With spin–orbit coupling a gap in r²SCAN is usually too narrow, so it needn't be nearer the real one than the gap without.", "r²SCAN can choose the wrong magnetic order, or give one to a crystal that really has none."], "values": {"refractive_index_at_long_wavelengths": 2.36, "electronic_permittivity": 5.55, "refractive_index_at_589_nm": 2.47, "refractive_index_at_589_nm_by_polarisation": {"at 59° from a": 2.46, "at 24° from c": 2.47, "along b": 2.5}, "birefringence_at_long_wavelengths": 0.036, "birefringence_at_589_nm": 0.041, "abbe_number": 14, "onset_of_direct_absorption_at_1_per_μm_eV": 3.29, "onset_above_band_gap_eV": 0.1, "onset_of_direct_absorption_at_10_per_μm_eV": 3.48, "direct_absorption_at_589_nm_per_μm": 0, "efficiency_of_an_ideal_solar_cell_0.5_μm_thick_by_direct_absorption_percent": 2.3}, "structure": {"cell": {"a": 5.43, "b": 5.673, "c": 9.475, "beta": 124.82}, "sites": [["Mg", "2a", 0, 0, 0], ["Pd", "2d", 0.5, 0, 0.5], ["Cm", "4e", 0.2654, 0.0614, 0.7494], ["O", "4e", 0.1537, 0.0306, 0.253], ["O", "4e", 0.2527, 0.6988, 0.0507], ["O", "4e", 0.3583, 0.2055, 0.0526]], "relaxed_in": "r²SCAN", "starting_structure": "a guess, made by putting other elements into another crystal's structure, with its cell estimated from like compounds, by learned potentials and a fit to DFT's volumes"}, "ground_state": {"method": "r²SCAN", "program": "dft", "energy_above_hull_meV_per_atom": 0, "magnetic_order": "antiferromagnetic"}, "notes_on_the_results": {"notes": ["Every transition is moved up by 1.39 eV, which makes the least direct gap 3.22 eV, as in HSE06. The band gap in HSE06 is 3.20 eV, and without phonons nothing is absorbed between the two.", "The transition across r²SCAN's least direct gap, at a point near k = (0.5, 0.5, −0.35), is weak: its Kane energy 2|p|²/m is 0.02 eV, as a mean over polarisations. That is summed over the 2 transitions within about 0.03 eV of the lowest. The first transition at that point whose mean Kane energy is 1 eV or more lies 3.00 eV higher.", "The polarisations' onsets lie close together: their spread, from where one reaches 1 per μm to where all do, is 0.06 eV.", "Up to 10 eV, the mean ε₂, smoothed by 0.1 eV, has peaks of 4.9 at 4.0 eV, 5.6 at 5.2 eV, 4.6 at 7.3 eV and 4.9 at 7.8 eV.", "Sunlight (AM1.5G) offers 1.1 mA/cm² above the band gap of 3.20 eV, of which a film 500 nm thick on a mirror, with no reflection at its front, absorbs 0.9. With only the radiative loss of a perfect absorber with that gap, a film's efficiency would be 2.3%."]}, "run_times": {"this_property": ["HSE06 single point with band energies (20 atoms, 36 k-points, bands at 10 k-points, spin-polarised): 8.6 min on 16 vCPUs (Intel Xeon).", "r²SCAN single point with independent-particle optics, 2 runs (20 atoms, 168 k-points, spin-polarised): 2.3 min (1 k-point for the optics, 86 empty bands) and 21 min (113 empty bands, k·p interpolation between the k-points) on 16 vCPUs (Intel Xeon).", "Together these used 8.6 vCPU-hours."]}}